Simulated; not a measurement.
{"formula": "NiWO4", "space_group": "P2_1/c", "property": "electric field gradients and quadrupole couplings", "method": {"name": "r²SCAN+U (U = 2.4 eV on Ni and 3 eV on W)", "program": "our DFT code", "known_error": "In our tests on 74 crystals, none a known magnet or with a U, 83 quadrupole couplings lay typically 10% from the measured ones, but small ones can be far off, and in four salts with nearly degenerate d orbitals Fe's Mössbauer splittings were mostly 1.6 to 3 times too large."}, "notes": ["The gradients are for atoms at rest. Vzz is the tensor's principal value of largest size. A coupling is the size of eQVzz/h, for the isotope's tabulated quadrupole moment Q (Stone, IAEA, INDC(NDS)-0833, 2021). A site's number counts its element's sites in the structure's order.", "Spin–orbit coupling is left out, which can move the gradients at and beside W. In our tests it moved some heavy elements' by next to nothing, and Bi's in Bi₂Se₃ by over half.", "The gradient at Ni is less sure than the known error says. In our repeats of gradients over 0.3 × 10²¹ V/m² that passed our other checks, our DFT code's and VASP's sizes differed by over a quarter at 17 of 48 sites of Ni and 12 of 44 of Ir, against 4% of all others.", "We haven't compared a gradient at W with measurement, so the known error doesn't cover it.", "The gradients are those of the magnetic state, whose order, uneven filling of the orbitals or slight distortion can give a site a gradient or an asymmetry that the structure's symmetry forbids. Where it makes a site's atoms differ, the largest is given. An NQR line leaves out the hyperfine field of that order, which would split it.", "The remaining notes are on the crystal's structure and ground state.", "In our tests on oxides of divalent Mn or Ni, the gap in r²SCAN with a U was mostly too narrow, by up to 1.8 eV.", "r²SCAN+U can choose the wrong magnetic order, or give one to a crystal that really has none."], "caution": "Some of these results are doubtful; see the notes after them.", "values": {"sites": {"Ni": {"Vzz_1e21_V_per_m2": -2.92, "asymmetry": 0.74, "isotope": "61Ni", "quadrupole_coupling_size_MHz": 11.5, "highest_NQR_line_MHz": 6.23}, "W": {"Vzz_1e21_V_per_m2": -48.5, "asymmetry": 0.27}, "O1": {"Vzz_1e21_V_per_m2": 3.51, "asymmetry": 0.02, "Vzz_axis": "at 76° to its shortest bond (to W)", "isotope": "17O", "quadrupole_coupling_size_MHz": 2.18, "highest_NQR_line_MHz": 0.652}, "O2": {"Vzz_1e21_V_per_m2": 3.64, "asymmetry": 0.9, "Vzz_axis": "towards a neighbouring W", "isotope": "17O", "quadrupole_coupling_size_MHz": 2.25, "highest_NQR_line_MHz": 0.606}}}, "structure": {"cell": {"a": 5.531, "b": 4.684, "c": 5.539, "beta": 114.06}, "sites": [["Ni", "2a", 0, 0, 0], ["W", "2d", 0.5, 0, 0.5], ["O", "4e", 0.1769, 0.1879, 0.3755], ["O", "4e", 0.3634, 0.7121, 0.6727]], "relaxed_in": "r²SCAN+U (U = 2.4 eV on Ni and 3 eV on W)", "starting_structure": "a calculated one from the Alexandria database"}, "ground_state": {"method": "r²SCAN+U", "program": "our DFT code", "energy_above_hull_meV_per_atom": 88, "magnetic_order": "antiferromagnetic"}, "notes_on_the_results": {"notes": ["By Löwdin's projections, O1's p orbital along the axis of Vzz holds 1.64 electrons, and the two across it 1.68 each on average; O2's p orbital along the axis of Vzz holds 1.60 electrons, and the two across it 1.69 each on average. These counts move charge from anions to cations, so they compare only between sites with like neighbours, and to about 0.03 electron. In our tests an imbalance of under 0.2 electron followed the gradient poorly.", "Where the asymmetry is near 1, Vzz's sign and axis say little.", "The remaining notes are on the crystal's structure and ground state.", "The crystal lies 88 meV per atom above another structure of this formula, a measured one (COD 8103678) in space group P2/c."]}, "run_times": {"this_property": ["Our DFT code, r²SCAN+U single point with electric field gradients (24 atoms, 144 k-points, spin-polarised): 52 s on 16 vCPUs (AMD EPYC).", "Our DFT code, r²SCAN+U single point (24 atoms, 144 k-points, spin-polarised): 59 s on 16 vCPUs (AMD EPYC).", "Together these used 30 vCPU-minutes."]}}